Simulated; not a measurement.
{"formula": "Hf3VIn2C2", "space_group": "P3m1", "property": "orbital make-up of the electronic states", "method": {"name": "r²SCAN, with Löwdin's projections of the states", "program": "our DFT code", "known_error": "In our tests on 61 crystals, our DFT code and VASP agreed within 0.05 eV on a centre and 1 point on a share nine times in ten, but another choice of orbitals often changes a share by 10 to 60% of itself, and typically moves a centre by 0.1 eV, or by 0.3 for an early metal's d and 0.7 for a metal's p."}, "notes": ["Our DFT code projects the states on free atoms' orbitals, made orthogonal by Löwdin's method, and our own script averages over energy, so counts and shares are approximate.", "A shell's centre is the mean energy of the middle 80% of its filled states, over all its element's atoms, and its marks are the means around their 10% and 90% points. Its count includes its share of the bonds, so a formally empty shell has one too.", "Energies are from the Fermi level, and states are counted down to −17 eV. A shell may have gaps between its marks, so its centre is a mean and needn't be a level. Weight in a distant band can pull a mark far out, and the centre too.", "Densities of states are of both spins, and are converged to about 5%, except beside narrow peaks and in dips. Those at the Fermi level are averaged over about 0.1 eV, so beside a steep edge they take in its tail.", "The rest of the states lies in shells that aren't named, such as most elements' outer s, or in no orbital, as between the atoms. Most metals' empty p shells aren't projected on, so their neighbours' counts and shares take in part of that weight.", "These states are calculated without spin–orbit coupling, which would split Hf 5d and In 5p.", "The remaining notes are on the crystal's structure and ground state.", "r²SCAN can give a metal moments that are too large, or that the real one lacks, and can choose the wrong order."], "caution": "The crystal's structure or ground state is in some doubt; see the notes after the results.", "structure": {"cell": {"a": 3.265, "c": 14.426}, "sites": [["Hf", "1a", 0, 0, 0], ["Hf", "1a", 0, 0, 0.3467], ["Hf", "1b", "1/3", "2/3", 0.5177], ["V", "1b", "1/3", "2/3", 0.8488], ["In", "1a", 0, 0, 0.691], ["In", "1b", "1/3", "2/3", 0.1738], ["C", "1c", "2/3", "1/3", 0.4316], ["C", "1c", "2/3", "1/3", 0.9163]], "relaxed_in": "r²SCAN", "starting_structure": "a calculated one from the Open Quantum Materials Database"}, "values": {"filled_shells": {"Hf 5d": {"electrons_per_atom": 2.9, "centre_eV": -2.91, "lower_mark_eV": null, "upper_mark_eV": -0.7}, "V 3d": {"electrons_per_atom": 3.8, "centre_eV": -1.99, "lower_mark_eV": -5.2, "upper_mark_eV": -0.3}, "In 5s": {"electrons_per_atom": 1.2, "centre_eV": -5.51, "lower_mark_eV": -8.3, "upper_mark_eV": -2.3}, "In 5p": {"electrons_per_atom": 2.2, "centre_eV": -2.75, "lower_mark_eV": null, "upper_mark_eV": -0.9}, "C 2p": {"electrons_per_atom": 3.3, "centre_eV": -3.78, "lower_mark_eV": -5.3, "upper_mark_eV": -2.5}}, "states_at_the_fermi_level_per_eV_per_atom": 0.33, "mean_states_per_eV_per_atom_in_ranges_from_the_fermi_level": {"−1.5 to 0 eV": 0.55, "−0.3 to 0 eV": 0.31, "0 to 0.3 eV": 0.26, "0 to 1.5 eV": 0.45}, "shares_at_the_fermi_level_percent": {"V 3d": 44, "Hf 5d": 37, "In 5p": 10, "C 2p": 3, "In 5s": 2, "the rest": 3}, "states_at_the_fermi_level_per_eV_per_atom_of_its_element": {"Hf 5d": 0.33, "V 3d": 1.18, "In 5s": 0.023, "In 5p": 0.13, "C 2p": 0.044}}, "ground_state": {"method": "r²SCAN", "program": "our DFT code", "energy_above_hull_meV_per_atom": 45, "magnetic_order": "antiferromagnetic"}, "notes_on_the_results": {"notes": ["Part of Hf 5d lies far down, among the s bands, which pull its lower mark down to −8.3 eV, so that isn't given as a value.", "Part of In 5p lies far down, among the s bands, which pull its lower mark down to −6.9 eV, so that isn't given as a value.", "Within 1.5 eV of the Fermi level the density of states, per eV and atom and averaged over about 0.1 eV, is highest (0.99) at −1.30 eV. It stays above half of that from −1.98 to −0.93 eV, which reaches beyond those 1.5 eV. Within 1.5 eV of the Fermi level it is lowest (0.26) at +0.15 eV.", "The remaining notes are on the crystal's structure and ground state.", "In its magnetic order, a distortion shifts atoms by up to 0.01 Å, which is averaged out in the structure that is given."]}, "run_times": {"this_property": ["Our DFT code, r²SCAN single point with density of states (16 atoms, 231 k-points, 1,200-point k-mesh for the density of states, spin-polarised): 7.0 min on 16 vCPUs (AMD EPYC)."]}}